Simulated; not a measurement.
{"formula": "PbMnO(BO3)", "space_group": "Pnma", "property": "Bader charges", "method": {"name": "r²SCAN+U (U = 1.7 eV on Mn), with Bader's analysis of the density", "program": "our DFT code", "known_error": "In our tests on over 100 crystals, our DFT code's and VASP's mean charges of an element differed by 0.01 e in the median, and by about 0.3 e at most, in perchlorates, where our DFT code's match a calculation with all the electrons."}, "notes": ["Sites are numbered by element in the order of the structure's list, and are given only where an element's atoms differ by 0.05 e or more.", "A Bader charge is not an oxidation state: in a salt it's usually smaller, and in an alloy it also counts how the atoms share the space.", "Our own script averages the atoms' charges, and gives any maximum of the density on a bond between two like atoms of a non-metal or metalloid to those atoms.", "The values leave out spin–orbit coupling.", "The remaining notes are on the crystal's structure and ground state.", "In our tests on oxides, the gap in r²SCAN with a U missed measured ones by 0.5 eV on average, and was about as often too wide as too narrow.", "r²SCAN+U can choose the wrong magnetic order, or give one to a crystal that really has none."], "values": {"mean_charges_e": {"Pb": 1.42, "Mn": 1.87, "B": 2.4, "O": -1.42}, "charges_of_unlike_sites_e": {"O1": -1.55, "O2": -1.2, "O3": -1.47}, "mean_basin_volumes_Å3": {"Pb": 23.4, "Mn": 7.9, "B": 1.7, "O": 13.6}}, "structure": {"cell": {"a": 6.81, "b": 5.972, "c": 8.599}, "sites": [["Pb", "4c", 0.0449, 0.25, 0.3523], ["Mn", "4a", 0, 0, 0], ["B", "4c", 0.2937, 0.25, 0.7628], ["O", "4c", 0.2136, 0.25, 0.9072], ["O", "4c", 0.3936, 0.25, 0.3957], ["O", "8d", 0.1631, 0.5484, 0.1889]], "relaxed_in": "r²SCAN+U (U = 1.7 eV on Mn)", "starting_structure": "a measured one from the Crystallography Open Database"}, "ground_state": {"method": "r²SCAN+U", "program": "our DFT code", "energy_above_hull_meV_per_atom": 0, "magnetic_order": "ferromagnetic"}, "notes_on_the_results": {"notes": ["The remaining notes are on the crystal's structure and ground state.", "The gap depends on the magnetic order: on the k-points of the final runs in r²SCAN+U, an order with opposed spins at +3.9 meV per Mn has a gap about 0.4 eV wider than the given order's."]}, "run_times": {"this_property": ["Our DFT code, r²SCAN+U single point with Bader charges (28 atoms, 128 k-points, spin-polarised): 56 s on 16 vCPUs (AMD EPYC)."]}}